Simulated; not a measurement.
{"step": "CH2NH2* → CH2* + NH2*", "face": "Ru(0001)", "about": "Part of a network of reactions for the thermal atomic layer deposition of Ru on itself. The slab was cut from the crystal at rev-vdW-DF2's lattice (a = 2.711, c = 4.276 Å), and is 6.4 Å thick, with its lowest 50% of atoms held. In rev-vdW-DF2's tests of this slab with Cl, CO and an adatom, a finer k-mesh than the energies' moved an energy of adsorption by up to 0.01 eV (0.5%), a wider cell (where the site was the same) by 0.01 eV (0.6%), and more held layers by 0.07 eV (3.3%), where the percentages are of those energies' mean size.", "method": "Plane-wave PAW DFT in our DFT code. rev-vdW-DF2 made the structures and vibrations, from starts that learned potentials proposed, and r²SCAN+rVV10, optB88-vdW and RPBE are single points on those structures. optB88-vdW is close kin to rev-vdW-DF2, so their agreement shows little, and RPBE has no dispersion, so it binds large fragments too weakly. A star marks what is adsorbed. Each fragment is alone in its cell on a clean face, where a film that grows is crowded and rough. Energies are electronic, with no zero-point energy unless they say so. The slab is Ru64, with its lowest 32 atoms held, in a cell of 1.02 nm² by 22.5 Å, with a dipole correction. Its k-mesh is 2×2 shifted for structures and 3×3 shifted for energies, which are extrapolated from a Gaussian smearing of 0.2 eV. Each energy had a search for lower electronic states. rev-vdW-DF2's also tested for a magnet, and the other methods have spin only where it found one. Wavenumbers are with the slab held still, so by the reduced mass the stretch of a bond to one of its atoms is too low, by up to about half where that atom is much the lighter. Reactants and products are each at their lowest found, and apart, from runs that aren't among those timed here. Atoms count as bonded within 1.22 times the sum of their covalent radii plus 0.1 Å, and hollows of different stacking aren't told apart.", "search": "The learned potential PET-MAD began 18 scans and 40 guesses with the bonds half made, and refined the lowest, which it also tried at 24 other places. DFT tried 2 of the lowest paths, and a lower one may exist. Moves between sites and conformers are taken to be faster than the step. One calculator jumped between all these structures, which is the likely cause of any warning on its trajectory's energy.", "known_errors": ["Against 15 barriers of small molecules on Ru, Rh, Ir and NiAl, derived from measurements (three are those of functionals that match molecular beams, one of them RPBE), the mean absolute error was 0.41 eV (46% of the mean size) in rev-vdW-DF2, 0.50 (55%) in r²SCAN+rVV10, 0.35 (39%) in optB88-vdW and 0.16 (18%) in RPBE. On average rev-vdW-DF2 put the 7 from the gas 0.56 eV (77%) too low, the 5 splittings on the surface 0.29 eV (31%) too low and the 3 recombinations 0.28 eV (22%) too high. In rev-vdW-DF2, 29 differences between them of over 0.2 eV (0.87 on average) were 58% off, and 86% had the right sign. So rev-vdW-DF2 missed our pass mark (0.2 eV and 25%, with differences under 50% off and 85% right in sign). RPBE met it. Trends between faces are barely tested. No measured case had a halogen, a precursor or a large ligand, or was on Mo or a silicide.", "A random 162 steps were searched again on PET-MAD alone, about three times as hard and from another seed. In rev-vdW-DF2 its top was over 0.1 eV lower (about 14% of a typical barrier) in 24, and that much higher in 11. Only 10 of the lower ones were converged saddles that lead to the products, and those were at most 0.5 eV lower.", "As a test of the program alone, VASP made r²SCAN+rVV10 single points on the same structures for 1099 steps of smaller fragments without spin. Its barriers differed from our DFT code's by a mean 0.004 eV (0.6% of their mean size), and by at most 0.03."], "outcome": "The top is a saddle that was converged on DFT's forces, with a negative curvature along its mode. DFT relaxations from its two sides gave the structures before and after it. Those could stop at 0.05 eV/Å, so either may be a shelf and no true minimum.", "top_above_the_reactants_eV": {"rev-vdW-DF2": 1.14, "r²SCAN+rVV10": 1.17, "optB88-vdW": 1.16, "RPBE": 1.16, "range": "0.03 eV, 3% of their mean size (0.03 eV without RPBE)"}, "reaction_energy_eV": {"rev-vdW-DF2": -0.41, "r²SCAN+rVV10": -0.49, "optB88-vdW": -0.37, "RPBE": -0.35, "range": "0.14 eV, 35% of their mean size (0.12 eV without RPBE)", "signs": "agree"}, "rates": {"about": "By transition-state theory, at kT/h over the highest in free energy of the top and the two sides, with no tunnelling, diffusion or count of equivalent paths. Where two fragments meet, a constant is per site, and is to be multiplied by both coverages. The adsorbate's atoms vibrate harmonically on a rigid slab, with imaginary modes and those under 50 cm⁻¹ raised to that, which understates the entropy of what is loosely bound.", "°C": [200, 300, 400], "forward": {"rev-vdW-DF2_zero_point_change_to_the_top_eV": -0.18, "rev-vdW-DF2_prefactor_over_the_top_at_300_°C_per_s": "6.7e+13", "log10_rate_constant_per_s": {"rev-vdW-DF2": [3.4, 5.4, 6.7], "r²SCAN+rVV10": [3.1, 5.1, 6.5], "optB88-vdW": [3.2, 5.2, 6.6], "RPBE": [3.2, 5.2, 6.6], "range": [0.3, 0.3, 0.2], "range_without_RPBE": [0.3, 0.3, 0.2]}}, "backward": {"rev-vdW-DF2_zero_point_change_to_the_top_eV": -0.03, "rev-vdW-DF2_prefactor_over_the_top_at_300_°C_per_s": "4.9e+13", "log10_rate_constant_per_s": {"rev-vdW-DF2": [-2.6, 0.3, 2.4], "r²SCAN+rVV10": [-3.8, -0.7, 1.5], "optB88-vdW": [-2.5, 0.4, 2.5], "RPBE": [-2.2, 0.6, 2.6], "range": [1.6, 1.3, 1.1], "range_without_RPBE": [1.3, 1.1, 1.0]}}}, "in_rev-vdW-DF2": {"apart": {"CH2NH2*": "C to 2 Ru; N to 1 Ru", "CH2*": "C to 3 Ru; H to 1 Ru", "NH2*": "N to 2 Ru"}, "along_the_path": {"before": {"eV_against_the_top_on_the_structures_mesh": -1.14, "parting_C1–N4_Å": 1.48, "bonded": "C to 2 Ru; H to 1 Ru; N to 1 Ru"}, "top": {"eV_against_the_top_on_the_structures_mesh": 0.0, "parting_C1–N4_Å": 2.03, "bonded": "C to 3 Ru; N to 1 Ru"}, "after": {"eV_against_the_top_on_the_structures_mesh": -1.52, "parting_C1–N4_Å": 3.02, "bonded": "C to 3 Ru; H to 1 Ru; N to 2 Ru"}}, "at_the_top": {"bonds_to_the_slab_Å": {"C1–Ru(s)": [2.14, 2.17, 2.18], "N4–Ru(s)": [2.04]}, "own_bonds_Å": {"C1–H2": 1.12, "C1–H3": 1.12, "N4–H5": 1.02, "N4–H6": 1.02}, "bader_charge_e": -0.44, "bader_charges_e": {"C1": -0.37, "H2": 0.06, "H3": 0.07, "N4": -0.95, "H5": 0.38, "H6": 0.38}, "work_function_eV": {"clean": 5.3, "with_it": 4.51}, "d_band_centre_of_the_bonded_atoms_when_clean_eV": -1.46, "largest_move_of_a_slab_atom_Å": 0.1, "wavenumbers_cm-1": "428i 19i 216 228 290 387 442 485 497 674 766 857 1229 1454 2718 2768 3369 3498", "structure_Å": "C1 0.00 0.00 1.51; H2 -0.19 0.93 2.10; H3 0.69 -0.63 2.13; N4 -1.70 -0.95 2.11; H5 -1.43 -1.77 2.65; H6 -2.26 -0.28 2.64; Ru(s) -1.39 -0.80 0.10; Ru(s) 1.39 -0.78 0.04; Ru(s) 0.01 1.61 0.04"}}, "run_times": ["a search for a fragment's poses with the learned potential PET-MAD (70 atoms): 102 s on 16 vCPUs (AMD EPYC).", "a search for a step's saddles with the learned potential PET-MAD (70 atoms): 766 s on 16 vCPUs (AMD EPYC).", "rev-vdW-DF2 search for a saddle and its ends in our DFT code, with the learned potential PET-MAD choosing the steps (70 atoms): 496 s on 16 vCPUs (AMD EPYC).", "rev-vdW-DF2 relaxation of a slab in our DFT code (64 atoms): 29 s on 16 vCPUs (AMD EPYC).", "rev-vdW-DF2 single point on a slab in our DFT code, with a search for lower electronic states, 3 runs (64 to 70 atoms): 16 to 310 s each on 16 vCPUs (AMD EPYC).", "r²SCAN+rVV10 single point on a slab in our DFT code, with a search for lower electronic states, 2 runs (64 to 70 atoms): 107 to 130 s each on 16 vCPUs (AMD EPYC).", "optB88-vdW single point on a slab in our DFT code, with a search for lower electronic states, 2 runs (64 to 70 atoms): 32 to 38 s each on 16 vCPUs (AMD EPYC).", "RPBE single point on a slab in our DFT code, with a search for lower electronic states, 2 runs (64 to 70 atoms): 24 to 30 s each on 16 vCPUs (AMD EPYC).", "rev-vdW-DF2 force constants of an adsorbate by finite differences in our DFT code (70 atoms): 581 s on 16 vCPUs (AMD EPYC)."]}